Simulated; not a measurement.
{"formula": "BaSiN2", "space_group": "Cmce", "property": "doping limits", "method": {"name": "r²SCAN supercells of the charged native defects, at one k-point, corrected for their size, and set against HSE06's band edges", "program": "VASP 6.6.1, with our DFT code for the band edges and the permittivity, and pydefect 0.10.1 for the correction", "known_error": "Where two crystals' limits differed by 0.75 eV or more, the one with the lower value had reached the higher measured carrier density in 26 of 26 p-type pairs, mostly against three oxides, and 36 of 47 n-type ones, and in wide gaps the limits can be too hopeful by 0.7 eV or more."}, "notes": ["The limits are from vacancies of Ba, Si and N; interstitial Ba, Si and N; the antisites N on Ba, N on Si, Ba on N and Si on N. Net charges are in brackets, with any spin. With its electrons paired, each is taken at its usual charges, or, if it has none, at growing charges of both signs, up to one that is too great for it, and beyond 4 only as far as its ions' full charges lead. Unpaired electrons are tried where one of those states has a level for them. A listed state needn't be the defect's stable one anywhere in the gap, and at a high charge may include carriers that the host traps beside it. The supercell has 64 atoms, and its images lie 9.9 Å apart. There, at one mean-value k-point, away from Γ, VASP relaxed 123 defect structures with PBEsol, and then, with r²SCAN, each defect's best at each charge that it held. A relaxation stops, often at its first step in the second functional, once it is predicted to gain under 4 meV more in the first or 8 meV in the second, and that gain is counted. One that runs out of steps may have up to 50 meV left. The size correction (after Kumagai and Oba) uses a static permittivity of 14.2 to 15.8 by axis.", "A limit is the Fermi level at which the first of these native defects costs nothing, and says nothing of whether a dopant dissolves or is shallow.", "The remaining notes are on the crystal's structure and ground state.", "The gap in r²SCAN is typically 20 to 30% too narrow, by our tests."], "values": {"host_band_gap_eV": 4.12, "p_type_limit_above_valence_band_eV": 0.09, "n_type_limit_below_conduction_band_eV": 0.67, "growth_for_these_limits": "the best for each doping"}, "structure": {"cell": {"a": 5.612, "b": 11.447, "c": 7.594}, "sites": [["Ba", "8f", 0, 0.1639, 0.0639], ["Si", "8f", 0, 0.0487, 0.6402], ["N", "8e", 0.25, 0.4045, 0.25], ["N", "8f", 0, 0.1012, 0.4201]], "relaxed_in": "r²SCAN", "starting_structure": "a measured one from the Crystallography Open Database"}, "ground_state": {"method": "r²SCAN", "program": "our DFT code", "energy_above_hull_meV_per_atom": 0, "magnetic_order": "none"}, "notes_on_the_results": {"notes": ["Aligned by the mean electrostatic potential, HSE06's valence-band top lies 0.57 eV below r²SCAN's, and its conduction-band bottom 0.21 eV above r²SCAN's, whose gap is 3.34 eV with the supercell's settings. The chemical potentials are bounded by the crystal's competing phases, calculated in our DFT code with r²SCAN at 0 K, and by N₂ at 1000 K and 1 bar, with free energies from CODATA and the NIST-JANAF tables. Any lower form of its own formula is ignored.", "p-type limit: 0.09 eV, counted from the valence-band top into the gap. With the Fermi level there, the N vacancy (3+) costs nothing. The mean of this limit and that from DD-RSH-CAM's edge is too near zero to tell whether p-type doping is hindered. This is in the growth that favours p-type doping most, with chemical potentials, counted from the elements at 0 K, of −1.60 eV for Ba, −1.83 eV for Si and −1.03 eV for N, in equilibrium with N₂ gas at 1000 K and 1 bar and solid Ba₂Si₅N₈ from the Materials Project.", "In that growth, with the Fermi level at the valence-band top, the formation energies, in the order in which the donors would pin it, are −0.28 eV for the N vacancy (3+), −0.06 eV for the N vacancy (2+, spin 1/2), 0.57 eV for the N vacancy (+), 2.73 eV for interstitial Si (4+), 3.91 eV for Ba on N (5+), 3.22 eV for interstitial Si (3+, spin 1/2), 4.32 eV for Ba on N (4+, spin 1/2), 3.45 eV for interstitial N (3+), 4.04 eV for Si on N (3+), 4.86 eV for Ba on N (3+), 4.58 eV for interstitial Ba (2+), 5.36 eV for N on Si (2+, spin 1/2), 2.74 eV for interstitial N (+, spin 1), 5.49 eV for Si on N (2+, spin 1/2), 6.87 eV for Ba on N (2+, spin 1/2), 5.82 eV for Si on N (+), 6.00 eV for N on Ba (+, spin 1), 6.05 eV for N on Si (+), 7.10 eV for interstitial Ba (+, spin 1/2) and 9.17 eV for Ba on N (+). Where a defect costs more at a greater charge, by these energies it never takes that charge with the Fermi level in the gap. Around the N vacancy (3+), its 2 nearest Si (at first 1.78 Å away) move about 0.3 Å outwards.", "n-type limit: 0.67 eV, counted from the conduction-band bottom into the gap. With the Fermi level there, the Ba vacancy (2−) costs nothing. This is in the growth that favours n-type doping most, with chemical potentials, counted from the elements at 0 K, of 0.00 eV for Ba, −1.35 eV for Si and −2.07 eV for N, in equilibrium with elemental Ba and solid Ba₂Si from the Materials Project.", "In that growth, with the Fermi level at the conduction-band bottom, the formation energies, in the order in which the acceptors would pin it, are −1.33 eV for the Ba vacancy (2−), −1.49 eV for the Si vacancy (4−), 0.38 eV for the Si vacancy (3−, spin 1/2), 2.38 eV for N on Si (7−), 1.81 eV for N on Si (5−), 2.42 eV for N on Si (6−, spin 1/2), 1.66 eV for N on Ba (3−), 2.79 eV for N on Ba (5−), 3.51 eV for N on Ba (6−, spin 1/2), 1.78 eV for the N vacancy (3−), 1.98 eV for interstitial N (3−), 2.69 eV for N on Si (4−, spin 1/2), 3.03 eV for N on Ba (4−, spin 1/2), 1.63 eV for the N vacancy (2−, spin 1/2), 1.70 eV for interstitial N (2−, spin 1/2), 3.51 eV for N on Si (3−), 3.84 eV for Si on N (3−, spin 1), 3.01 eV for N on Ba (2−, spin 1/2), 1.59 eV for the N vacancy (−), 3.53 eV for Si on N (2−, spin 1/2), 4.52 eV for N on Si (2−, spin 1/2), 2.35 eV for interstitial N (−), 2.52 eV for the Ba vacancy (−, spin 1/2), 9.25 eV for Ba on N (3−, spin 1), 3.45 eV for Si on N (−), 8.76 eV for Ba on N (2−, spin 1/2), 5.29 eV for N on Ba (−), 6.04 eV for N on Si (−) and 9.02 eV for Ba on N (−). Where a defect costs more at a greater charge, by these energies it never takes that charge with the Fermi level in the gap. For a lower form of N on Ba (5−) there is only a rough estimate from PBEsol, by which it would pin the Fermi level later. Around the Ba vacancy (2−), its 8 nearest N (at first 2.80 to 3.40 Å away) move about 0.1 Å outwards, and its 2 nearest Si (at first 3.31 to 3.34 Å away) move by under 0.05 Å on average.", "HSE06 often falls short in a gap this wide. DD-RSH-CAM, a hybrid whose exact exchange follows the crystal's screening in r²SCAN, puts the band edges 4.8 eV apart, by our DFT code and without spin–orbit coupling. With its edges in place of HSE06's, the same defects would give a p-type limit of 0.46 eV and an n-type limit of 0.97 eV. In our tests on four oxides and nitrides, published n-type limits lay within about 0.2 eV of DD-RSH-CAM's, and three p-type ones between the two hybrids'.", "Interstitial N (2+), N on Ba (3+), N on Ba (2+), N on Si (3+), Si on N (5+) and Si on N (4+) are left out, since each doesn't hold that charge here, and takes electrons from the valence band or from distant atoms. Ba on N (4−) and Si on N (4−) are left out, since each doesn't hold that charge here, and gives electrons to the conduction band or to distant atoms. Whether a defect holds a charge was tested only in PBEsol or r²SCAN, so a state that is left out might be held with the Fermi level between r²SCAN's band edge and HSE06's. The p-type limit lies beyond r²SCAN's own band edge, so such a state could pin the Fermi level sooner. A hole or an electron in a wide orbital that is made of a band's own states is taken to move with that band's edge from r²SCAN to HSE06. The formation energies above include that change, which is 0.57 eV for N on Ba (+, spin 1), 0.57 eV for the Ba vacancy (−, spin 1/2), 0.42 eV for Ba on N (3−, spin 1) and 0.21 eV for Ba on N (2−, spin 1/2)."]}, "run_times": {"this_property": ["Our DFT code, r²SCAN single point (16 atoms, 45 k-points): 7 s on 4 vCPUs (AMD EPYC).", "Our DFT code, HSE06 single point with band energies (16 atoms, 32 k-points, bands at 4 k-points): 44 s on 16 vCPUs (AMD EPYC).", "Our DFT code, r²SCAN single point with band energies (16 atoms, 90 k-points, bands at 4 k-points): 12 s on 4 vCPUs (AMD EPYC).", "Our DFT code, r²SCAN DFPT Γ-point phonons, permittivity and Born charges with their ground state (16 atoms, 45 k-points, further k-points of its own for the field's response): 33 s on 16 vCPUs (AMD EPYC).", "pydefect, finite-size charge corrections, 178 runs: 2 to 4 s each on 4 vCPUs, summing to 8.2 min.", "Our DFT code, r²SCAN DFPT permittivity and Born charges with their ground state (16 atoms, 45 k-points, further k-points of its own for the field's response): 13 s on 16 vCPUs (AMD EPYC).", "Our DFT code, RPA@r²SCAN dielectric matrix at one q-point with its ground state (16 atoms, 3 k-points, 1,017 empty bands, 150 eV screening cutoff): 18 s on 16 vCPUs (AMD EPYC).", "Our DFT code, DD-RSH-CAM single point (16 atoms, 32 k-points): 37 s on 16 vCPUs (AMD EPYC).", "Our DFT code, DD-RSH-CAM's screened stand-in single point with band energies (16 atoms, 32 k-points, bands at 4 k-points): 79 s on 16 vCPUs (AMD EPYC).", "Its runs, timed or not, include those on the perfect crystal, and any on an element, but not those behind its hull of competing phases."]}}